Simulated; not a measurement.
{"material": "amorphous In₇₁Hf₂₉ oxide", "family": "amorphous oxide semiconductors", "design": {"base": "In", "second": "Hf", "second_percent": 29, "third": null, "third_percent": 0, "fourth": null, "fourth_percent": 0}, "nominal_atomic_percent": {"Hf": 10.96, "In": 26.84, "O": 62.19}, "method": "One cell of this glass, which learned potentials quenched from the melt and DFT then relaxed. One cell's values scatter about the glass's. Springs kept the hot anions from pairing. So fast a quench leaves more disorder than a real glass has, and the composition may really crystallise or unmix. VASP then calculated the cells in r²SCAN+rVV10 at one k-point, without spin. A cell counts as relaxed if no force is over 0.15 eV/Å. A learned potential proposes how the ions follow a strain or a field, and directions in which it slides are pinned. That can leave one cell's modulus a fifth too high. The moduli are Voigt's averages, an upper bound. Neighbours are counted within 1.32 times the cation's usual distance to its three nearest anions, and their means are over the cations. The mean bond length averages each kind of bond's median. The formation energy is from the elements' crystals and molecules, whose runs had their own cutoff and k-meshes, with no correction. The electrons' responses are plain r²SCAN's. The spectrum is of independent electrons on a finer mesh, with the empty bands raised by HSE06's shift. Tauc's line is fitted where α is 30,000 to 200,000 per cm, and no gap is given where it ends well below the cells' lowest transitions. The index is at 633 nm, from ε∞ in a finite field, with that spectrum's dispersion.", "check_against_measurements": {"summary": "Against measurements on dense films and bulk glasses of oxides and oxynitrides, this method's mean error, and its root-mean-square error in a change, were: density 1% low and 5% (45 cases); Young's modulus 18% low and 21% (29 cases); index 1% high and 3% (34 cases); dielectric constant κ 3% low and 37% (76 cases); Tauc gap 13% low and 23% (31 cases, and 1 with no value). Over amorphous materials of all sorts, they were 1% high and 2% for 50 bond lengths, and 1% high and 13% for 53 coordination numbers. No formation energy or thermal conductivity was compared.", "properties": {"density": {"bar": "met", "least_change_taken_as_resolved": "12%"}, "Young's modulus": {"bar": "missed, with an error in a change of 21% (23% among films), against a bar of 11% and 64% for predicting no change", "least_change_taken_as_resolved": "26%"}, "refractive index": {"bar": "missed, with an error in a change of 4.1% among films, against a bar of 3.5% and 19% for predicting no change", "least_change_taken_as_resolved": "7%"}, "dielectric constant κ": {"bar": "missed, with an error in a change of 37% (45% among films), against a bar of 15% and 90% for predicting no change", "least_change_taken_as_resolved": "57%"}, "mean bond length": {"bar": "missed, with an error in a change of 2.7% among films, against a bar of 2% and 22% for predicting no change", "least_change_taken_as_resolved": "4%"}, "mean coordination number": {"bar": "missed, with an error in a change of 13% (15% among films), against a bar of 10% and 69% for predicting no change", "least_change_taken_as_resolved": "17%"}}}, "atoms_in_the_cell": {"Hf": 11, "In": 28, "O": 64}, "density_g_per_cm3": 7.588, "youngs_modulus_gpa": 133.657, "mean_coordination": 5.795, "mean_bond_length_angstrom": 2.143, "formation_energy_ev_per_atom": -2.396, "bulk_modulus_gpa": 125.221, "shear_modulus_gpa": 50.547, "failures": [], "structure_from_the_learned_potential": {"cubic_cell_side_angstrom": 11.072, "positions_angstrom": {"Hf": [[1.47, 2.056, 2.741], [10.563, 7.782, 6.792], [8.419, 8.324, 1.514], [4.818, 5.347, 8.486], [0.82, 4.781, 4.709], [8.456, 4.477, 1.754], [5.774, 5.825, 0.516], [0.122, 6.523, 0.763], [5.933, 2.779, 2.853], [6.82, 10.839, 8.189], [0.595, 5.083, 7.996]], "In": [[0.675, 7.971, 3.681], [7.344, 3.232, 10.005], [4.946, 8.667, 2.97], [2.322, 9.315, 1.159], [3.787, 4.155, 5.385], [1.612, 8.215, 9.297], [1.34, 0.942, 10.914], [3.987, 0.397, 5.176], [8.49, 4.759, 6.978], [10.675, 3.43, 10.61], [1.187, 10.941, 5.909], [6.485, 6.105, 3.925], [10.039, 10.124, 9.918], [2.43, 2.596, 7.856], [9.842, 1.843, 8.038], [3.481, 3.425, 10.924], [6.721, 7.566, 6.744], [3.13, 5.749, 2.678], [3.471, 7.74, 5.885], [8.329, 6.754, 9.594], [8.963, 0.879, 1.631], [9.381, 2.373, 4.728], [3.645, 11.005, 8.644], [9.194, 10.389, 5.838], [6.06, 2.291, 6.651], [5.339, 8.691, 10.133], [4.85, 0.33, 1.049], [6.868, 10.956, 3.926]], "O": [[8.033, 3.243, 3.311], [2.608, 0.332, 1.445], [1.846, 0.554, 7.727], [0.083, 6.661, 5.171], [8.819, 10.142, 0.567], [11.06, 3.132, 3.788], [9.842, 6.264, 7.943], [1.024, 6.022, 2.679], [11.048, 9.349, 5.287], [2.887, 6.078, 4.775], [2.63, 8.372, 3.013], [11.02, 1.109, 1.861], [4.437, 2.313, 1.547], [5.057, 0.161, 7.155], [5.153, 6.704, 2.342], [7.795, 5.207, 10.919], [1.514, 2.936, 0.666], [5.464, 7.837, 4.898], [1.795, 7.476, 0.195], [10.485, 4.349, 6.241], [10.332, 4.735, 1.198], [8.907, 0.435, 3.866], [5.234, 4.396, 3.922], [1.434, 6.954, 7.594], [8.691, 2.688, 0.501], [2.434, 3.778, 3.606], [8.865, 10.974, 8.295], [7.622, 6.023, 5.58], [5.793, 1.703, 4.633], [6.417, 4.188, 1.555], [6.775, 1.792, 8.599], [8.167, 2.746, 6.384], [5.342, 4.237, 6.877], [0.54, 3.1, 8.583], [5.538, 10.834, 9.989], [8.041, 6.352, 2.432], [3.451, 9.079, 9.198], [3.764, 2.23, 6.274], [7.19, 9.119, 2.867], [7.058, 5.872, 8.243], [3.111, 1.641, 9.794], [10.401, 8.061, 2.114], [6.812, 8.798, 8.525], [10.524, 1.206, 10.031], [3.018, 4.43, 8.861], [10.967, 9.039, 8.336], [9.091, 3.627, 8.899], [1.003, 9.952, 10.655], [5.461, 4.113, 10.091], [2.044, 0.9, 4.293], [4.671, 6.986, 7.327], [6.954, 7.692, 0.192], [4.818, 10.656, 3.444], [4.853, 6.684, 10.027], [3.812, 5.136, 0.889], [10.435, 1.024, 6.167], [2.938, 9.698, 5.866], [8.722, 8.415, 6.427], [0.37, 5.439, 10.016], [1.88, 4.29, 6.411], [7.211, 10.789, 6.084], [4.476, 9.309, 0.966], [9.697, 7.631, 10.826], [6.782, 0.979, 1.982]]}}, "structure_relaxed_by_dft": {"cubic_cell_side_angstrom": 11.072, "positions_angstrom": {"Hf": [[1.522, 1.994, 2.674], [10.596, 7.731, 6.785], [8.385, 8.278, 1.505], [4.94, 5.373, 8.481], [0.719, 4.736, 4.545], [8.442, 4.461, 1.816], [5.779, 5.865, 0.542], [0.169, 6.559, 0.847], [5.928, 2.789, 2.912], [6.809, 10.853, 8.177], [1.088, 5.222, 8.191]], "In": [[0.678, 7.997, 3.718], [7.306, 3.165, 10.128], [4.925, 8.676, 2.987], [2.309, 9.364, 1.188], [3.707, 4.173, 5.423], [1.626, 8.358, 9.327], [1.315, 0.957, 10.868], [4.001, 0.418, 5.162], [8.515, 4.74, 6.823], [10.658, 3.441, 10.612], [1.204, 10.942, 5.912], [6.432, 6.132, 3.946], [9.997, 10.154, 9.895], [2.26, 2.532, 7.781], [9.724, 1.928, 8.025], [3.527, 3.388, 11.0], [6.748, 7.605, 6.783], [3.184, 5.659, 2.723], [3.458, 7.757, 5.934], [8.779, 6.208, 9.537], [9.012, 0.83, 1.672], [9.418, 2.382, 4.714], [3.685, 11.072, 8.686], [9.214, 10.395, 5.93], [6.047, 2.298, 6.707], [5.354, 8.697, 10.175], [4.9, 0.312, 1.091], [6.895, 10.945, 3.94]], "O": [[7.973, 3.23, 3.364], [2.658, 0.368, 1.36], [1.8, 0.473, 7.797], [0.116, 6.639, 5.171], [8.811, 10.109, 0.548], [0.002, 3.015, 3.531], [10.087, 6.029, 7.792], [1.05, 6.0, 2.7], [11.061, 9.333, 5.346], [2.92, 6.09, 4.797], [2.593, 8.464, 3.057], [0.026, 0.955, 1.752], [4.422, 2.306, 1.604], [5.064, 0.296, 7.166], [5.114, 6.699, 2.362], [7.752, 5.169, 10.993], [1.496, 2.953, 0.629], [5.442, 7.884, 4.914], [1.8, 7.546, 0.204], [10.086, 4.241, 5.51], [10.287, 4.788, 1.155], [8.941, 0.427, 3.892], [5.166, 4.408, 3.934], [1.586, 7.121, 7.544], [8.719, 2.663, 0.582], [2.428, 3.738, 3.584], [8.857, 10.979, 8.253], [7.58, 6.076, 5.577], [5.788, 1.711, 4.688], [6.397, 4.192, 1.593], [6.792, 1.791, 8.675], [8.17, 2.654, 6.49], [5.336, 4.219, 6.859], [0.433, 3.25, 8.48], [5.522, 10.881, 10.033], [8.027, 6.336, 2.472], [3.485, 9.135, 9.205], [3.633, 2.247, 6.26], [7.192, 9.118, 2.876], [7.17, 5.858, 8.242], [3.06, 1.77, 9.709], [10.409, 8.054, 2.141], [6.643, 8.887, 8.475], [10.502, 1.263, 9.955], [2.995, 4.593, 8.702], [10.879, 8.93, 8.413], [9.024, 3.749, 9.018], [0.961, 9.991, 10.647], [5.429, 4.092, 10.101], [2.054, 0.858, 4.265], [4.714, 6.967, 7.319], [6.855, 7.702, 0.322], [4.835, 10.684, 3.425], [4.867, 6.679, 10.018], [3.782, 5.161, 0.861], [10.471, 1.04, 6.201], [2.98, 9.741, 5.906], [8.757, 8.391, 6.516], [0.447, 5.502, 10.076], [1.661, 4.281, 6.332], [7.198, 10.72, 6.079], [4.453, 9.303, 0.99], [9.653, 7.484, 10.884], [6.802, 0.994, 2.004]]}}, "run_times": ["melt and quench on the learned potential PET-MAD-S 1.6 (with VASP's single points, to correct its pressure), 6 runs (98 to 103 atoms): 3,184 to 5,538 s each on 16 vCPUs (AMD EPYC).", "r²SCAN+rVV10 relaxation in VASP, 6 runs (98 to 103 atoms): 478 to 3,226 s each on 16 vCPUs (AMD EPYC, Intel Xeon).", "r²SCAN response to a field in VASP, 4 runs (98 to 103 atoms): 1,006 to 2,596 s each on 16 vCPUs (AMD EPYC, Intel Xeon).", "r²SCAN+rVV10 force constants in VASP, 4 runs (98 to 103 atoms): 1,381 to 1,542 s each on 16 vCPUs (AMD EPYC, Intel Xeon).", "r²SCAN+rVV10 elastic constants in VASP, 6 runs (98 to 103 atoms): 1,500 to 5,077 s each on 16 vCPUs (AMD EPYC, Intel Xeon).", "HSE06 levels in VASP, 4 runs (98 to 103 atoms): 231 to 322 s each on 16 vCPUs (AMD EPYC, Intel Xeon).", "r²SCAN optical spectrum in VASP, 4 runs (98 to 103 atoms): 1,269 to 1,506 s each on 16 vCPUs (AMD EPYC, Intel Xeon)."]}